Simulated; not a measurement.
{"series": "Exchange of hydroxide, oxide or water for H₂O₂, to give M(VI) with 3 × peroxide, at a net charge of −1", "what_changes": "the element M", "about": "These values are gathered from the members' own records, and the series may have further members that aren't given here. A pair of members is compared in the methods that have both. The methods disagree on it if two put it in opposite orders, each by more than any stated margin, and it's otherwise too close to tell if one is within that margin. Signs are counted likewise. A percentage is null where the mean size is within the margin. Agreement between methods doesn't show that they're right.", "quantities": [{"quantity": "log₁₀ K of exchange, with 12 outer waters", "methods_and_checks": ["Single points in def2-TZVPD and SMD water, with any CCSD(T) in a local approximation (DLPNO) and near its basis limit, on B3LYP-D4's structures and vibrations of the lowest forms that a learned potential proposed, at 25 °C. Any CCSD(T) has ωB97M-V's outer waters. All methods share their arrangements, which scatter by about 6 kJ/mol a solute, so small differences between members may be chance. We found too few measured constants of this sort to check it. As a rough guide, this is the check of our binding constants. Against 553 binding constants that were measured, or follow from measured constants, ωB97M-V's values with 12 outer waters were 2.5 powers of ten off on average (50% of their mean size), with a mean error of +1.8.", {"for": ["W"], "about": "The local approximation can err more for a metal's oxo ions than for other species. On seven such reactions it was within 0.04 eV of canonical CCSD(T) for four, and off by 1.0, 2.2 and 2.3 powers of ten for the rest, the last being for HMnO₄'s pKa with no outer waters, which it puts at −2.0 against the canonical −4.3 (about 50% off)."}], "members": [{"member": "Mo", "note": "[MoO(O₂)₂(OH)(H₂O)]⁻ + H₂O₂ ⇌ [MoO(HO₂)(O₂)₂(H₂O)]⁻ + H₂O.", "ωB97M-V": 1.8, "PBE0-D3(BJ)": 2.1, "r²SCAN-D4": 2.7}, {"member": "Te", "note": "[TeO(HO₂)₂(OH)₃]⁻ + H₂O₂ ⇌ [TeO(HO₂)₃(OH)₂]⁻ + H₂O.", "ωB97M-V": -4.6, "PBE0-D3(BJ)": -4.5, "r²SCAN-D4": -3.8, "CCSD(T)": -4.8}, {"member": "W", "note": "[WO(O₂)₂(OH)(H₂O)]⁻ + H₂O₂ ⇌ [WO(HO₂)(O₂)₂(H₂O)]⁻ + H₂O. Its record lists a doubt.", "ωB97M-V": -1.9, "PBE0-D3(BJ)": -0.8, "r²SCAN-D4": -1.0, "CCSD(T)": -1.5}], "agreement": {"margin": 0.5, "all methods": {"on_each_member's_sign": {"agree": 3, "disagree": 0}, "on_each_pair's_order": {"agree": 3, "disagree": 0}}, "PBE0-D3(BJ) against ωB97M-V": {"on_each_member's_sign": {"agree": 3, "disagree": 0}, "on_each_pair's_order": {"agree": 3, "disagree": 0}, "mean_difference": 0.5, "mean_absolute_difference_as_percent_of_the_mean_size": 18.1, "mean_absolute_difference_in_changes_between_members_as_percent_of_their_mean_size": 15.6}, "r²SCAN-D4 against ωB97M-V": {"on_each_member's_sign": {"agree": 3, "disagree": 0}, "on_each_pair's_order": {"agree": 3, "disagree": 0}, "mean_difference": 0.867, "mean_absolute_difference_as_percent_of_the_mean_size": 31.3, "mean_absolute_difference_in_changes_between_members_as_percent_of_their_mean_size": 1.6}, "CCSD(T) against ωB97M-V": {"on_each_member's_sign": {"agree": 2, "disagree": 0}, "on_each_pair's_order": {"agree": 1, "disagree": 0}, "mean_difference": 0.1, "mean_absolute_difference_as_percent_of_the_mean_size": 9.2, "mean_absolute_difference_in_changes_between_members_as_percent_of_their_mean_size": 22.2}}}, {"quantity": "log₁₀ K of exchange, with no outer waters", "methods_and_checks": ["Single points in def2-TZVPD and SMD water, with any CCSD(T) in a local approximation (DLPNO) and near its basis limit, on B3LYP-D4's structures and vibrations of the lowest forms that a learned potential proposed, at 25 °C. Each species' form was chosen by ωB97M-V, allowing for outer waters, and so needn't be its lowest without them, or in another method. We found too few measured constants of this sort to check it. As a rough guide, this is the check of our binding constants. Against 553 binding constants that were measured, or follow from measured constants, ωB97M-V's values with no outer waters were 9.3 powers of ten off on average (185% of their mean size), with a mean error of +9.3.", {"for": ["Mo", "W"], "about": "The local approximation can err more for a metal's oxo ions than for other species. On seven such reactions it was within 0.04 eV of canonical CCSD(T) for four, and off by 1.0, 2.2 and 2.3 powers of ten for the rest, the last being for HMnO₄'s pKa with no outer waters, which it puts at −2.0 against the canonical −4.3 (about 50% off)."}], "members": [{"member": "Mo", "note": "[MoO(O₂)₂(OH)]⁻ + H₂O₂ ⇌ [MoO(HO₂)(O₂)₂(H₂O)]⁻.", "ωB97M-V": -1.2, "PBE0-D3(BJ)": -2.1, "r²SCAN-D4": 0.3, "LC-ωPBE-D3(BJ)": -2.4, "CCSD(T)": -1.1}, {"member": "Te", "note": "[TeO(HO₂)₂(OH)₃]⁻ + H₂O₂ ⇌ [TeO(HO₂)₃(OH)₂]⁻ + H₂O.", "ωB97M-V": -3.5, "PBE0-D3(BJ)": -2.8, "r²SCAN-D4": -1.2, "LC-ωPBE-D3(BJ)": -4.1, "CCSD(T)": -3.6}, {"member": "W", "note": "[WO(O₂)₂(OH)(H₂O)]⁻ + H₂O₂ ⇌ [WO(HO₂)(O₂)₂(H₂O)]⁻ + H₂O. Its record lists a doubt.", "ωB97M-V": -1.2, "PBE0-D3(BJ)": -1.2, "r²SCAN-D4": -0.1, "LC-ωPBE-D3(BJ)": -1.7, "CCSD(T)": -0.9}], "agreement": {"margin": 0.5, "all methods": {"on_each_member's_sign": {"agree": 1, "disagree": 0, "too_close_to_tell": 2}, "on_each_pair's_order": {"agree": 2, "disagree": 0, "too_close_to_tell": 1}}, "PBE0-D3(BJ) against ωB97M-V": {"on_each_member's_sign": {"agree": 3, "disagree": 0}, "on_each_pair's_order": {"agree": 2, "disagree": 0, "too_close_to_tell": 1}, "mean_difference": -0.0667, "mean_absolute_difference_as_percent_of_the_mean_size": 27.1, "mean_absolute_difference_in_changes_between_members_as_percent_of_their_mean_size": 69.6}, "r²SCAN-D4 against ωB97M-V": {"on_each_member's_sign": {"agree": 1, "disagree": 0, "too_close_to_tell": 2}, "on_each_pair's_order": {"agree": 2, "disagree": 0, "too_close_to_tell": 1}, "mean_difference": 1.63, "mean_absolute_difference_as_percent_of_the_mean_size": 83.1, "mean_absolute_difference_in_changes_between_members_as_percent_of_their_mean_size": 52.2}, "LC-ωPBE-D3(BJ) against ωB97M-V": {"on_each_member's_sign": {"agree": 3, "disagree": 0}, "on_each_pair's_order": {"agree": 2, "disagree": 0, "too_close_to_tell": 1}, "mean_difference": -0.767, "mean_absolute_difference_as_percent_of_the_mean_size": 39.0, "mean_absolute_difference_in_changes_between_members_as_percent_of_their_mean_size": 30.4}, "CCSD(T) against ωB97M-V": {"on_each_member's_sign": {"agree": 3, "disagree": 0}, "on_each_pair's_order": {"agree": 2, "disagree": 0, "too_close_to_tell": 1}, "mean_difference": 0.1, "mean_absolute_difference_as_percent_of_the_mean_size": 8.5, "mean_absolute_difference_in_changes_between_members_as_percent_of_their_mean_size": 17.4}}}, {"quantity": "the product's shortest bond from the centre to that ligand, in Å", "methods_and_checks": ["B3LYP-D4 in C-PCM water, with no outer waters. Each species' form was chosen by ωB97M-V, allowing for outer waters, and so needn't be its lowest without them, or in another method."], "members": [{"member": "Mo", "note": "In [MoO(HO₂)(O₂)₂(H₂O)]⁻.", "B3LYP-D4": 1.946}, {"member": "Te", "note": "In [TeO(HO₂)₃(OH)₂]⁻.", "B3LYP-D4": 2.073}, {"member": "W", "note": "In [WO(HO₂)(O₂)₂(H₂O)]⁻.", "B3LYP-D4": 1.955}]}]}